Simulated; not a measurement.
{"formula": "Mg3In", "space_group": "P6_3/mmc", "property": "orbital make-up of the electronic states", "method": {"name": "r²SCAN, with Löwdin's projections of the states", "program": "our DFT code", "known_error": "In our tests on 61 crystals, our DFT code and VASP agreed within 0.05 eV on a centre and 1 point on a share nine times in ten, but another choice of orbitals often changes a share by 10 to 60% of itself, and typically moves a centre by 0.1 eV, or by 0.3 for an early metal's d and 0.7 for a metal's p."}, "notes": ["Our DFT code projects the states on free atoms' orbitals, made orthogonal by Löwdin's method, and our own script averages over energy, so counts and shares are approximate.", "A shell's centre is the mean energy of the middle 80% of its filled states, over all its element's atoms, and its marks are the means around their 10% and 90% points. Its count includes its share of the bonds, so a formally empty shell has one too.", "Energies are from the Fermi level, and states are counted down to −17 eV. A shell may have gaps between its marks, so its centre is a mean and needn't be a level. Weight in a distant band can pull a mark far out, and the centre too.", "Densities of states are of both spins, and are converged to about 5%, except beside narrow peaks and in dips. Those at the Fermi level are averaged over about 0.1 eV, so beside a steep edge they take in its tail.", "These states are calculated without spin–orbit coupling, which would split In 5p."], "caution": "Some of these results are doubtful; see the notes after them.", "structure": {"cell": {"a": 6.301, "c": 5.173}, "sites": [["Mg", "6h", 0.833, 0.666, 0.25], ["In", "2c", "1/3", "2/3", 0.25]], "relaxed_in": "r²SCAN", "starting_structure": "a calculated one from the Materials Project"}, "values": {"filled_shells": {"In 5s": {"electrons_per_atom": 1.7, "centre_eV": -5.73, "lower_mark_eV": -7.9, "upper_mark_eV": -2.0}, "In 5p": {"electrons_per_atom": 3.6, "centre_eV": -2.65, "lower_mark_eV": -5.3, "upper_mark_eV": -0.7}}, "states_at_the_fermi_level_per_eV_per_atom": 0.43, "mean_states_per_eV_per_atom_in_ranges_from_the_fermi_level": {"−1.5 to 0 eV": 0.34, "−0.3 to 0 eV": 0.37, "0 to 0.3 eV": 0.42, "0 to 1.5 eV": 0.4}, "shares_at_the_fermi_level_percent": {"In 5p": 36, "In 5s": 5, "the rest": 59}, "states_at_the_fermi_level_per_eV_per_atom_of_its_element": {"In 5s": 0.088, "In 5p": 0.62}}, "ground_state": {"method": "r²SCAN", "program": "our DFT code", "energy_above_hull_meV_per_atom": 0, "magnetic_order": "none"}, "notes_on_the_results": {"notes": ["Within 1.5 eV of the Fermi level the density of states, per eV and atom and averaged over about 0.1 eV, is highest (0.44) at +0.05 eV. Within 1.5 eV of the Fermi level it is lowest (0.29) at −0.60 eV.", "The rest of the states lies in shells that aren't named, such as most elements' outer s, or in no orbital, as between the atoms. At the Fermi level it is so large that the named shells are a poor description. Most metals' empty p shells aren't projected on, so their neighbours' counts and shares take in part of that weight."]}, "run_times": {"this_property": ["Our DFT code, r²SCAN single point with density of states (8 atoms, 7×7×7 k-mesh, 1,872-point k-mesh for the density of states): 23 s on 4 vCPUs (AMD EPYC)."]}}